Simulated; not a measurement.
{"formula": "K2Np3O8(SeO3)2", "space_group": "P-1", "property": "effective masses", "method": {"name": "r²SCAN without spin–orbit coupling or phonons, as the bare bands' conductivity masses, averaged over each edge's carriers at 300 K", "program": "The DFT code and BoltzTraP2 26.3.1"}, "notes": ["A carrier's mass is the harmonic mean over directions.", "The distance to the next band is the least at one k-point, among the states within 0.1 eV of the edge.", "The moments are held in their order, which a real crystal may have lost at 300 K. Another order, even of nearly the same energy, can halve or double a heavy mass.", "Values are capped at 50 mₑ. A heavier mass is only rough, and the interpolation's noise can make it far too light.", "In reality an actinide's 5f bands are much changed by spin–orbit coupling and by correlation, which are left out, so the figures for any edge that is made of them are only a rough guide.", "The remaining notes are on the crystal's structure and ground state.", "A partly filled 5f shell has several states in r²SCAN, and a calculation can end in one that is up to 0.1 eV per atom above the lowest, with another gap and another ranking of the magnetic orders.", "The ground state's moments on neptunium are the spins alone, without the orbital moments that spin–orbit coupling brings. The real moments on neptunium, and their order, may be quite different, or they may vanish.", "r²SCAN puts the filled 5f levels of neptunium too high and the empty ones too low, so the real gap may be much wider than r²SCAN's, as it was by 1.5 to 2 eV in our tests of three dioxides.", "With spin–orbit coupling a gap in r²SCAN is usually too narrow, so it needn't be nearer the real one than the gap without.", "r²SCAN can choose the wrong magnetic order, or give one to a crystal that really has none."], "caution": "Some of these results are doubtful; see the notes after them.", "structure": {"cell": {"a": 7.002, "b": 6.889, "c": 8.149, "alpha": 105.5, "beta": 102.2, "gamma": 101.06}, "sites": [["K", "2i", 0.2893, 0.6208, 0.1558], ["Np", "1a", 0, 0, 0], ["Np", "2i", 0.4095, 0.8211, 0.7701], ["Se", "2i", 0.1584, 0.3146, 0.4448], ["O", "2i", 0.045, 0.7333, 0.733], ["O", "2i", 0.0501, 0.2189, 0.9229], ["O", "2i", 0.2623, 0.5715, 0.4815], ["O", "2i", 0.3134, 0.9727, 0.0148], ["O", "2i", 0.2903, 0.1936, 0.3165], ["O", "2i", 0.3891, 0.0299, 0.6839], ["O", "2i", 0.4247, 0.6048, 0.8497]], "relaxed_in": "r²SCAN", "starting_structure": "a guess, made by putting other elements into another crystal's structure, and relaxing or resizing it with learned potentials"}, "values": {"electron_mass_mₑ": 32, "electron_masses_by_direction_mₑ": {"at 2° from [1−1−1]": 12, "at 18° from [111]": "over 50", "at 10° from [01−1]": "over 50"}, "electron_density_of_states_mass_mₑ": 16, "effective_density_of_conduction_states_at_300_K_per_cm3": 1.5e+21, "distance_to_the_next_conduction_band_of_its_spin_eV": 0.08, "hole_mass_mₑ": "over 50", "hole_masses_by_direction_mₑ": {"along [1−1−1]": 36, "at 16° from [111]": "over 50", "at 11° from [01−1]": "over 50"}, "hole_density_of_states_mass_mₑ": 21, "effective_density_of_valence_states_at_300_K_per_cm3": 2.4e+21, "distance_to_the_next_valence_band_of_its_spin_eV": 0.01}, "ground_state": {"method": "r²SCAN", "program": "dft", "energy_above_hull_meV_per_atom": 0, "magnetic_order": "antiferromagnetic"}, "notes_on_the_results": {"notes": ["Electrons: 12.1 mₑ at 2° from [1−1−1], 91 at 18° from [111] and over 4300 at 10° from [01−1], with a harmonic mean of 31.9. Their density-of-states mass, with all bands and valleys, is 15.5 mₑ. At the edge's own wavevector, the next band of its spin lies 0.11 eV higher. Among the states within 0.1 eV of the edge, that vertical distance falls to about 0.08 eV.", "Holes: 35.6 mₑ along [1−1−1], 600 at 16° from [111] and over 5700 at 11° from [01−1], with a harmonic mean of 100. Their density-of-states mass, with all bands and valleys, is 20.8 mₑ. At the edge's own wavevector, the next band of its spin lies 0.05 eV lower. Among the states within 0.1 eV of the edge, that vertical distance falls to about 0.01 eV.", "The gap of these bands, 1.08 eV, is well under HSE06's, 3.36, so their edges may be other states than the real ones, or have other shapes.", "The magnetic cell is twice as large as the crystal's primitive cell. That folds the bands, so the next band can be the same one, brought from another wavevector.", "The remaining notes are on the crystal's structure and ground state.", "The crystal's relaxation moved far from the starting structure.", "The ground state's band edges weren't searched for again with spin–orbit coupling, so its gap with that may be too wide."], "on_the_method": {"known_error": "We have no test on magnets or on bands as narrow as its electrons' and holes', whose masses depend strongly on the functional, and whose real carriers often hop as small polarons."}}, "run_times": {"this_property": ["r²SCAN single point with band energies, 7 runs (42 atoms, 60 k-points, spin-polarised): from 6.3 min (bands at 2 k-points) to 12 min (bands at 160 k-points) on 16 vCPUs (Intel Xeon), summing to 61 min.", "BoltzTraP2, band interpolation and Boltzmann transport (42 atoms, 24 bands, 95 irreducible k-points): 3 s on 4 vCPUs (AMD EPYC).", "Together these used 16 vCPU-hours."]}}